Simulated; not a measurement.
{"formula": "Y7Al", "space_group": "Fm-3m", "property": "relaxed structure and formation energy", "method": {"name": "r²SCAN", "program": "dft", "known_error": "On alloys and other crystals with few anions or none in our tests, it missed measured formation enthalpies by 0.05 eV per atom and volumes by 1.5% on average. Its competing phases and elements may have used any of our builds. Put on one zero, their energies agreed within 0.13 meV per atom in nine of ten, but about one magnetic run in fifty ended in another state."}, "notes": ["A learned potential took the relaxation's first steps, and DFT finished it. No distortion of lower symmetry was looked for, except any that an order of spins or orbitals brings, so the crystal may be unstable against one.", "The hull is built from a list of measured and predicted phases of these elements, in the same method. Most of those were relaxed by a learned potential and then loosely by DFT, which in a few left the potential's cell as it was.", "In our tests the cohesive energies of 22 transition metals missed by 0.4 eV per atom on average, and a compound carries its elements' errors in proportion.", "The states at the Fermi level are averaged over about 0.1 eV.", "A label such as Y1 counts that element's sites, in the structure's order.", "The formation energy is relative to hcp Y (ferromagnetic in r²SCAN, unlike the real metal; the moments lower that metal by about 40 meV per Y atom) and fcc Al.", "Our list of phases has no other structure of this formula, so none was compared."], "values": {"formation_energy_eV_per_atom": 0.014, "energy_above_hull_meV_per_atom": 140, "cohesive_energy_eV_per_atom": 4.04, "band_gap_eV": 0.0, "states_at_fermi_level_per_eV_per_atom": 0.69, "unenhanced_sommerfeld_coefficient_mJ_per_K2_per_mol_of_atoms": 1.63, "density_g_per_cm3": 4.38, "volume_Å3_per_atom": 30.77, "magnetic_order": "none", "dimensions_of_bonding": 3, "is_polar": false, "nearest_neighbours_Å": {"Y–Al": 3.52, "Y–Y": 3.52}, "neighbours": {"Y1": "12 Y at 3.52 Å [cuboctahedron]", "Y2": "10 Y at 3.52 Å and 2 Al at 3.52 Å [cuboctahedron]", "Al": "12 Y at 3.52 Å [cuboctahedron]"}, "lowest_mixture_of_other_formulas": [{"formula": "Y", "share_of_atoms": 0.625}, {"formula": "Y2Al", "space_group": "Pnma", "share_of_atoms": 0.375, "formation_energy_eV_per_atom": -0.336, "structure_is_from": "the Materials Project"}], "energy_above_that_mixture_meV_per_atom": 140}, "structure": {"cell": {"a": 9.948}, "sites": [["Y", "4a", 0, 0, 0], ["Y", "24d", 0, 0.25, 0.25], ["Al", "4b", 0.5, 0.5, 0.5]], "relaxed_in": "r²SCAN", "before_relaxation": {"source": "a calculated one from the Alexandria database", "space_group": "Fm-3m", "cell": {"a": 9.893}, "sites": [["Y", "4a", 0, 0, 0], ["Y", "24d", 0, 0.25, 0.25], ["Al", "4b", 0.5, 0.5, 0.5]]}}, "notes_on_the_results": {"notes": ["No lower state came from starting with parallel spins."]}, "run_times": {"relaxation_and_ground_state": ["The learned potential PET-MAD, first guess at the structure, which DFT may not use (8 atoms): 18 s on 4 vCPUs (AMD EPYC).", "r²SCAN single point, 5 runs (8 atoms): from 7 s (6×6×6 k-mesh, light settings) to 15 s (4×4×4 k-mesh, spin-polarised) on 4 vCPUs (Intel Xeon), summing to 56 s.", "r²SCAN relaxation (8 atoms, 6×6×6 k-mesh, 4 steps): 14 s on 4 vCPUs (Intel Xeon).", "r²SCAN single point with band energies (8 atoms, 6×6×6 k-mesh, bands at 45 k-points): 15 s on 4 vCPUs (Intel Xeon).", "Together these used 6.9 vCPU-minutes."]}}